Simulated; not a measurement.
{"formula": "SrScAs", "space_group": "P4/nmm", "property": "magnetic ground state among collinear orders", "method": {"name": "r²SCAN+rVV10", "program": "dft", "known_error": "On metals with no moment on V to Ni or in an f shell in our tests, it told rightly whether a magnet has a net moment or is an antiferromagnet in 4 of 7, gave moments to 7 of 18 that have no magnetic order, and made weak magnets' moments several times too large. Its competing phases and elements may have used any of our builds. Put on one zero, their energies agreed within 0.13 meV per atom in nine of ten, but about one magnetic run in fifty ended in another state."}, "notes": ["The moments are spins alone, and a site's is that within a sphere whose radius is about 0.4 of its atom's shortest bond.", "r²SCAN+rVV10 can give a metal moments that are too large, or that the real one lacks, and can choose the wrong order."], "caution": "Some of these results are doubtful; see the notes after them.", "structure": {"origin_choice": 2, "cell": {"a": 4.257, "c": 9.709}, "sites": [["Sr", "2c", 0.25, 0.25, 0.3183], ["Sc", "2a", 0.75, 0.25, 0], ["As", "2c", 0.25, 0.25, 0.8144]], "relaxed_in": "r²SCAN+rVV10", "starting_structure": "a calculated one from the Alexandria database"}, "values": {"magnetic_order": "ferromagnetic", "kind_of_order_is_decided_in_this_method": true, "net_moment_μB_per_formula_unit": 0.93, "magnetisation_T": 0.12, "site_moments_μB": {"Sc": 0.59, "As": -0.04}, "spin_polarisation_at_fermi_level_percent": -6, "list_of_orders": [{"order": "parallel spins", "energy_meV_per_magnetic_atom": 0}, {"order": "spins opposed in half of the Sc–Sc pairs at 9.72 Å (0.2 μB on Sc)", "energy_meV_per_magnetic_atom": 27}, {"order": "spins opposed in all of the Sc–Sc pairs at 9.72 Å (0.2 μB on Sc)", "energy_meV_per_magnetic_atom": 28}, {"order": "no moments", "energy_meV_per_magnetic_atom": 36}]}, "ground_state": {"method": "r²SCAN+rVV10", "program": "dft", "energy_above_hull_meV_per_atom": 86}, "notes_on_the_results": {"notes": ["By their coarse meshes of k-points, the list's energies can be several meV off.", "The polarisation is averaged over about 0.1 eV, and is negative since it favours the minority spin.", "This is the lowest state found from ten collinear starts. The list's distances and energies, per Sc, are from rougher runs with fewer k-points, on the structure relaxed from parallel spins. With the two compared states relaxed and with the full k-points, the best other state (spins opposed in all of the pairs at 9.72 Å) lies 16.5 meV per Sc higher."]}}